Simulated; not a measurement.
{"formula": "GdZnGe", "space_group": "P6_3/mmc", "property": "magnetic ground state among collinear orders", "method": {"name": "r²SCAN", "program": "dft", "known_error": "On compounds whose moments are Gd's in our tests, it told rightly whether a magnet has a net moment or is an antiferromagnet in 74 of 88, and gave a net moment to 14 of the 68 antiferromagnets."}, "notes": ["The moments are spins alone, and a site's is that within a sphere whose radius is about 0.4 of its atom's shortest bond.", "A label such as Gd1 counts that element's sites, in the structure's order.", "r²SCAN can choose the wrong magnetic order in a metal."], "caution": "Some of these results are doubtful; see the notes after them.", "structure": {"cell": {"a": 4.207, "c": 16.118}, "sites": [["Gd", "2a", 0, 0, 0], ["Gd", "2b", 0, 0, 0.25], ["Zn", "4f", "1/3", "2/3", 0.145], ["Ge", "4f", "1/3", "2/3", 0.6151]], "relaxed_in": "r²SCAN", "starting_structure": "a calculated one from the Materials Project"}, "values": {"magnetic_order": "antiferromagnetic", "kind_of_order_is_decided_in_this_method": true, "net_moment_μB_per_formula_unit": 0.0, "site_moments_μB": {"Gd1": [7.1, -7.1], "Gd2": [7.12, -7.12]}, "list_of_orders": [{"order": "the ground state's order (spins opposed in none of the Gd1–Gd2 pairs at 4.03 Å and 2/3 of the Gd1–Gd1 pairs at 4.21 Å)", "energy_meV_per_magnetic_atom": -11.2}, {"order": "spins opposed in half of the Gd1–Gd2 pairs at 4.03 Å and 2/3 of the Gd1–Gd1 pairs at 4.21 Å", "energy_meV_per_magnetic_atom": -10.2}, {"order": "spins opposed in half of the Gd1–Gd2 pairs at 4.03 Å and none of the Gd1–Gd1 pairs at 4.21 Å", "energy_meV_per_magnetic_atom": -9.3}, {"order": "spins opposed in all of the Gd1–Gd2 pairs at 4.03 Å and 2/3 of the Gd1–Gd1 pairs at 4.21 Å", "energy_meV_per_magnetic_atom": -5.5}, {"order": "parallel spins", "energy_meV_per_magnetic_atom": 0}]}, "ground_state": {"method": "r²SCAN", "program": "dft", "energy_above_hull_meV_per_atom": 0}, "notes_on_the_results": {"notes": ["By their coarse meshes of k-points, the list's energies can be several meV off.", "An estimate puts this formula's other structure higher. It rests on a stored DFT result in the DFT code's r²SCAN.", "Spins are parallel out to 4.03 Å, and opposed in 2/3 of the Gd1–Gd1 pairs at 4.21 Å and in 2/3 of the Gd2–Gd2 pairs at 4.21 Å. The spins form alternating (100) layers, 3.6 Å apart.", "This is the lowest state found from six collinear starts. The list's distances and energies, per Gd, are from rougher runs with fewer k-points, on the structure relaxed from parallel spins. With the full k-points, and relaxed only where that promised a gain, this state lies 8.5 meV per Gd below parallel spins. The list leaves out further states, from −1.8 up."]}}